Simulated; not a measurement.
{"formula": "C10H14CuN4O12", "space_group": "P-1", "property": "band gap", "method": {"name": "HSE06, without phonons or spin–orbit coupling", "program": "dft", "known_error": "In our tests on nine magnetic oxides of copper, HSE06's gap was always wider than the measured one, by 1.4 eV on average."}, "notes": ["The least direct gap is taken within one spin.", "Excitations within a partly filled d shell can absorb light far below this gap.", "Coordinates of k are in the reciprocal axes of the conventional cell.", "The remaining notes are on the crystal's structure and ground state.", "r²SCAN binds monovalent Cu in oxides too weakly against divalent Cu and the metal, by about 0.1 eV for each Cu atom in our test against measurement. So it makes Cu₂O unstable against CuO and Cu, though the real one is stable.", "r²SCAN+rVV10 can choose the wrong magnetic order, or give one to a crystal that really has none."], "caution": "The crystal's structure or ground state is in some doubt; see the notes after the results.", "values": {"band_gap_eV": 4.27, "gap_type": "between opposite spins", "valence_top_at": "zone-boundary point k = (0.5, 0, −0.5)", "conduction_bottom_at": "zone-boundary point k = (0, 0, 0.5)", "least_direct_gap_eV": 4.43, "least_direct_gap_at": "zone-boundary point k = (0.5, 0, −0.5)", "sizes_of_the_largest_moments_within_atomic_spheres_μB": {"Cu": 0.76}}, "structure": {"cell": {"a": 4.953, "b": 6.28, "c": 13.725, "alpha": 93.43, "beta": 105.84, "gamma": 113.66}, "sites": [["Cu", "1a", 0, 0, 0], ["C", "2i", 0.0674, 0.8761, 0.1925], ["C", "2i", 0.1527, 0.794, 0.6199], ["C", "2i", 0.2536, 0.92, 0.295], ["C", "2i", 0.269, 0.2583, 0.8657], ["C", "2i", 0.4527, 0.9212, 0.7029], ["O", "2i", 0.0774, 0.6838, 0.9103], ["O", "2i", 0.0768, 0.3368, 0.3595], ["O", "2i", 0.1636, 0.836, 0.5291], ["O", "2i", 0.3296, 0.4024, 0.6177], ["O", "2i", 0.3467, 0.233, 0.9599], ["O", "2i", 0.4564, 0.3815, 0.8243], ["N", "2i", 0.2411, -0.001, 0.137], ["N", "2i", 0.4716, 0.8797, 0.7994], ["H", "2i", 0.0497, 0.2606, 0.5271], ["H", "2i", 0.131, 0.4499, 0.1132], ["H", "2i", 0.1921, 0.8501, 0.3595], ["H", "2i", 0.2258, 0.6507, 0.9626], ["H", "2i", 0.2941, 0.7785, 0.8268], ["H", "2i", 0.3644, 0.3866, 0.6901], ["H", "2i", 0.4643, 0.5142, 0.389]], "relaxed_in": "r²SCAN+rVV10", "starting_structure": "a measured one from the Crystallography Open Database"}, "ground_state": {"method": "r²SCAN+rVV10", "program": "dft", "energy_above_hull_meV_per_atom": 147, "band_gap_eV": 1.87, "magnetic_order": "ferromagnetic", "kind_of_order_is_decided_in_this_method": false}, "notes_on_the_results": {"notes": ["The valence top is in the majority spin, and the conduction bottom in the other.", "The remaining notes are on the crystal's structure and ground state.", "Its volume ends 8% smaller than in the measured structure from which it began. The calculation leaves out thermal and zero-point expansion.", "The magnetic order is undecided, since the lowest states are too close to rank with confidence.", "The gap depends on the order: in r²SCAN+rVV10 and on the same k-points, another state, with opposed spins and no net moment, has a gap that is 0.06 eV wider."]}, "run_times": {"this_property": ["HSE06 single point with band energies (41 atoms, 24 k-points, bands at 4 k-points, spin-polarised): 1.7 min on 16 vCPUs (Intel Xeon)."]}}